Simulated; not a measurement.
{"formula": "CuSH", "space_group": "P2_1", "property": "band gap", "method": {"name": "HSE06, without phonons or spin–orbit coupling, but for the values that name the coupling", "program": "dft", "known_error": "In our tests on 80 compounds of Cu or Ag, HSE06 missed the measured gap by 0.35 eV on average, and was usually too narrow."}, "notes": ["HSE06's band edges were sought on its k-mesh, at points where the ground state's bands lie at or near their edges, and where its own levels pointed to a narrower gap. So a place that symmetry doesn't fix is usually taken from those bands, and is only rough.", "Coordinates of k are in the reciprocal axes of the conventional cell."], "structure": {"cell": {"a": 4.009, "b": 4.12, "c": 5.14, "beta": 94.82}, "sites": [["Cu", "2a", 0.1889, 0, 0.0912], ["H", "2a", 0.2394, 0.843, 0.5504], ["S", "2a", 0.286, 0.6476, 0.7646]], "relaxed_in": "r²SCAN+rVV10", "starting_structure": "a calculated one from the Alexandria database"}, "values": {"band_gap_eV": 2.76, "gap_type": "indirect, but nearly direct", "valence_top_at": "Γ", "conduction_bottom_at": "near k = (0.5, 0.45, 0)", "least_direct_gap_eV": 2.78, "least_direct_gap_at": "Γ", "band_gap_with_spin_orbit_eV": 2.75}, "ground_state": {"method": "r²SCAN+rVV10", "program": "dft", "energy_above_hull_meV_per_atom": 34, "band_gap_eV": 1.83, "magnetic_order": "none"}, "notes_on_the_results": {"notes": ["The gap with spin–orbit coupling is HSE06's, less the 0.01 eV that the coupling takes from the gap in r²SCAN on this structure.", "The remaining notes are on the crystal's structure and ground state.", "Another structure of this formula, one from our own calculations in space group P2_12_12_1, lies 29 meV per atom below the crystal."]}, "run_times": {"this_property": ["HSE06 single point with band energies (6 atoms, 108 k-points, bands at 2 k-points): 11 s on 16 vCPUs (Intel Xeon).", "r²SCAN single point, 2 runs (6 atoms): 8 s (120 k-points) and 12 s (432 k-points) on 4 vCPUs (Intel Xeon).", "r²SCAN single point with band energies, 3 runs (6 atoms, 120 k-points): from 6 s (bands at 10 k-points) to 13 s (bands at 200 k-points) on 4 vCPUs (Intel Xeon), summing to 28 s.", "r²SCAN+SOC single point with band energies (6 atoms, 120 k-points, with a search for the band edges over many further k-points): 11 s on 16 vCPUs (Intel Xeon).", "Together these used 9.1 vCPU-minutes.", "Of these, the runs added for a study of the band edges with spin–orbit coupling (methods run: r²SCAN, r²SCAN+SOC) used 6.1 vCPU-minutes.", "A calculation may also rest on runs that weren't added for it."]}}